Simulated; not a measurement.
{"formula": "C7H10N2O2", "space_group": "P-1", "property": "effective masses", "method": {"name": "r²SCAN+rVV10 without spin–orbit coupling or phonons, as the bare bands' conductivity masses, averaged over each edge's carriers at 300 K", "program": "The DFT code and BoltzTraP2 26.3.1"}, "notes": ["A carrier's mass is the harmonic mean over directions.", "The distance to the next band is the least at one k-point, among the states within 0.1 eV of the edge.", "Coordinates of k are in the reciprocal axes of the conventional cell.", "The remaining notes are on the crystal's structure and ground state.", "In a crystal of molecules, the gap in r²SCAN+rVV10 was typically 35 to 45% narrower than by G₀W₀ in our tests."], "values": {"electron_mass_mₑ": 8.3, "electron_masses_by_direction_mₑ": {"at 4° from [101]": 3.8, "at 17° from [10−1]": 18, "at 11° from the normal to the ac plane": 22}, "electron_density_of_states_mass_mₑ": 13, "effective_density_of_conduction_states_at_300_K_per_cm3": 1.1e+21, "conduction_bottom_at": "zone-boundary point k = (0, 0, 0.5)", "distance_to_the_next_conduction_band_eV": 0.02, "hole_mass_mₑ": 8.0, "hole_masses_by_direction_mₑ": {"at 14° from a": 3.8, "at 7° from the normal to the ab plane": 17, "at 12° from b": 21}, "hole_density_of_states_mass_mₑ": 9.0, "effective_density_of_valence_states_at_300_K_per_cm3": 6.7e+20, "valence_top_at": "zone-boundary point k = (0.5, −0.5, 0.5)", "distance_to_the_next_valence_band_eV": 0.0}, "structure": {"cell": {"a": 6.9, "b": 7.312, "c": 8.158, "alpha": 97.93, "beta": 93.96, "gamma": 113.92}, "sites": [["C", "2i", 0.0108, 0.1926, 0.3078], ["C", "2i", 0.0737, 0.368, 0.802], ["C", "2i", 0.1102, 0.7461, 0.1305], ["C", "2i", 0.1133, 0.7962, 0.9716], ["C", "2i", 0.2663, 0.2856, 0.1027], ["C", "2i", 0.3177, 0.794, 0.2247], ["C", "2i", 0.4938, 0.7519, 0.4653], ["H", "2i", 0.0704, 0.0829, 0.3407], ["H", "2i", 0.0959, 0.3373, 0.3941], ["H", "2i", 0.1595, 0.8644, 0.6837], ["H", "2i", 0.2703, 0.8589, 0.9316], ["H", "2i", 0.2707, 0.2351, 0.9719], ["H", "2i", 0.3562, 0.4506, 0.1345], ["H", "2i", 0.3444, 0.2164, 0.178], ["H", "2i", 0.3981, 0.0868, 0.5061], ["H", "2i", 0.428, 0.3307, 0.6043], ["H", "2i", 0.4456, 0.6925, 0.5779], ["O", "2i", 0.2969, 0.7216, 0.3688], ["O", "2i", 0.4914, 0.887, 0.1812], ["N", "2i", 0.0463, 0.2216, 0.1371], ["N", "2i", 0.2203, 0.4677, 0.7432]], "relaxed_in": "r²SCAN+rVV10", "starting_structure": "a measured one from the Crystallography Open Database"}, "ground_state": {"method": "r²SCAN+rVV10", "program": "dft", "energy_above_hull_meV_per_atom": 230, "magnetic_order": "none"}, "notes_on_the_results": {"notes": ["The remaining notes are on the crystal's structure and ground state.", "Its volume ends 9% smaller and its cell's b ends 6% shorter than in the measured structure from which it began. The calculation leaves out thermal and zero-point expansion."], "on_the_method": {"known_error": "We have no test on crystals of molecules or on bands as narrow as its electrons' and holes', whose masses depend strongly on the functional, and whose real carriers often hop as small polarons."}}, "run_times": {"this_property": ["r²SCAN+rVV10 single point with band energies, 6 runs (42 atoms, 36 k-points): from 8 s (bands at 2 k-points) to 37 s (bands at 320 k-points) on 16 vCPUs, summing to 2.1 min.", "BoltzTraP2, band interpolation and Boltzmann transport (42 atoms, 4 bands, 364 irreducible k-points): 6 s on 4 vCPUs (AMD EPYC).", "Together these used 34 vCPU-minutes."]}}